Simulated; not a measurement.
{"formula": "Cs2KTiF6", "space_group": "Immm", "property": "surface energy and band edges", "of": {"face": "(0 0 1)", "termination": "half a plane of Cs, with F at 0.27 Å beneath it as cut"}, "method": {"name": "r²SCAN+U (U = 1.4 eV on Ti) on a slab", "program": "dft"}, "notes": ["The cut leaves half of one plane on each side, and a face that ends in a whole plane can have very different values.", "The cut breaks 29.1 Cs–F (3.23 to 3.25 Å) and 4.9 K–F (2.57 Å) bonds per nm², for the two new faces together.", "In the slab's middle, the orbitals that have a U started from the crystal's own filling. Near its faces they went on from a thinner slab's, which had started from that too. The free atoms were slightly shaken. The outer ions' other fillings weren't searched, and one may lie lower.", "The slab is bare and stoichiometric. A learned potential (PET-OMat) chose its cut and starting positions, from which r²SCAN+U relaxed it, with its middle held.", "The remaining notes are on the crystal's structure and ground state.", "In our tests on five chlorides and bromides, the gap in r²SCAN with a U was up to 1.5 eV too narrow. We have tested no fluoride, whose gap may be several eV too narrow.", "r²SCAN+U can choose the wrong magnetic order, or give one to a crystal that really has none.", "A U can give moments to a compound with one d electron that really has none, as it does the metal SrVO₃, and VO₂, whose ions really pair.", "With a U, an order of the d orbitals can distort a crystal far more than it really does."], "caution": "Some of these results are doubtful; see the notes after them.", "values": {"surface_energy_J_per_m2": null, "ionisation_energy_eV": null, "electron_affinity_eV": null}, "structure": {"cell": {"a": 6.371, "b": 6.472, "c": 9.158}, "sites": [["Cs", "4i", 0, 0, 0.2513], ["K", "2b", 0, 0.5, 0.5], ["Ti", "2d", 0.5, 0, 0.5], ["F", "4j", 0.5, 0, 0.2803], ["F", "8n", 0.2142, 0.2798, 0]], "relaxed_in": "r²SCAN+U (U = 1.4 eV on Ti)", "starting_structure": "a measured one from the Crystallography Open Database", "slab": {"atoms": 50, "thickness_A": 22.9, "surface_cell": {"a": 6.37, "b": 6.47, "gamma": 90.0}}}, "ground_state": {"method": "r²SCAN+U", "program": "dft", "energy_above_hull_meV_per_atom": 0, "magnetic_order": "ferromagnetic", "kind_of_order_is_decided_in_this_method": false}, "notes_on_the_results": {"notes": ["The slab, or the cell that it's set against, may not have kept the crystal's state of spins and orbitals. So its figures are unreliable, and none is given as a value.", "The remaining notes are on the crystal's structure and ground state.", "The crystal's relaxation began in space group Fm-3m with 10 atoms in the primitive cell, and didn't keep that symmetry.", "The magnetic order is undecided, since the lowest states are too close to rank with confidence."], "on_the_method": {"known_error": "None applies, since it gives no value."}}, "run_times": {"this_property": ["The learned potential PET-OMat, first guess at the structure, which DFT may not use (10 atoms): 10 s on 4 vCPUs (AMD EPYC).", "The learned potential PET-OMat, screening and relaxations of candidate slabs, 3 runs (at most 96 atoms): from 59 s (1 face) to 4.5 min (12 faces) on 16 vCPUs (AMD EPYC), summing to 7.4 min.", "r²SCAN+U relaxation in a fixed cell, 11 runs (spin-polarised): from 23 s (10 atoms, 96 k-points, 5 steps) to 4.6 min (30 atoms, 9 k-points, cell with vacuum, 10 steps) on 16 vCPUs (AMD EPYC), summing to 26 min.", "r²SCAN+U single point, 14 runs (spin-polarised): from 11 s (20 atoms, 40 k-points) to 84 s (50 atoms, 16 k-points, cell with vacuum) on 16 vCPUs (AMD EPYC), summing to 11 min.", "r²SCAN+U single point (10 atoms, 96 k-points, spin-polarised): 14 s on 4 vCPUs (AMD EPYC).", "r²SCAN+U single point with band energies, 4 runs (spin-polarised, cell with vacuum): from 1.9 min (50 atoms, 16 k-points, bands at 20 k-points) to 3.1 min (60 atoms, 8 k-points, bands at 17 k-points) on 16 vCPUs (AMD EPYC), summing to 10 min.", "r²SCAN+U single point with band energies (10 atoms, 48 k-points, bands at 1 k-point, spin-polarised): 9 s on 4 vCPUs (AMD EPYC).", "HSE06 single point with band energies (10 atoms, 48 k-points, bands at 1 k-point, spin-polarised): 18 s on 16 vCPUs (AMD EPYC).", "HSE06 single point, with its SCF unconverged, 2 runs (40 atoms, 4 k-points, spin-polarised, cell with vacuum): 7.8 to 8.2 min each on 16 vCPUs (AMD EPYC).", "HSE06 single point, 3 runs (4 k-points, spin-polarised, cell with vacuum): from 14 min (30 atoms) to 60 min (40 atoms) on 16 vCPUs (AMD EPYC), summing to 2.1 h.", "Together these used 53 vCPU-hours.", "These runs were for 4 cuts of its faces together."]}}